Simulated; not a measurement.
{"formula": "K5NpO6", "space_group": "C2/m", "property": "orbital make-up of the electronic states", "method": {"name": "r²SCAN, with Löwdin's projections of the states", "program": "our DFT code", "known_error": "In our tests on 61 crystals, our DFT code and VASP agreed within 0.05 eV on a centre and 1 point on a share nine times in ten, but another choice of orbitals often changes a share by 10 to 60% of itself, and typically moves a centre by 0.1 eV, or by 0.3 for an early metal's d and 0.7 for a metal's p."}, "notes": ["Our DFT code projects the states on free atoms' orbitals, made orthogonal by Löwdin's method, and our own script averages over energy, so counts and shares are approximate.", "A shell's centre is the mean energy of the middle 80% of its filled states, over all its element's atoms, and its marks are the means around their 10% and 90% points. Its count includes its share of the bonds, so a formally empty shell has one too.", "What a shell has below the lowest energy that is counted, as in the 2s bands of N, O and F, is left out, so its count can be short.", "Energies are from the valence-band top, and states are counted down to −12 eV, or −17 for K 3p. A shell may have gaps between its marks, so its centre is a mean and needn't be a level. Weight in a distant band can pull a mark far out, and the centre too.", "In reality the 5f states of Np are much changed by spin–orbit coupling and by correlation, which are left out, so their figures are only a rough guide.", "The shares of the highest filled and the lowest empty state are means over any states that are degenerate with them. Those within 0.3 eV can differ, since a flatter band nearby can outweigh that state.", "The rest of the states lies in shells that aren't named, such as most elements' outer s, or in no orbital, as between the atoms. Most metals' empty p shells aren't projected on, so their neighbours' counts and shares take in part of that weight.", "The d shell of Np is wide enough to take in part of the neighbours' states, so its weight in the filled states can be too high.", "The remaining notes are on the crystal's structure and ground state.", "Where empty 5f levels set the gap, that in r²SCAN can be far narrower than a hybrid functional's, and we haven't tested it against measurement.", "With spin–orbit coupling a gap in r²SCAN is usually too narrow, so it needn't be nearer the real one than the gap without."], "values": {"filled_shells": {"K 3p": {"electrons_per_atom": 6.0, "centre_eV": -12.16, "lower_mark_eV": -12.6, "upper_mark_eV": -11.7}, "Np 6d": {"electrons_per_atom": 1.8, "centre_eV": -2.53, "lower_mark_eV": -2.7, "upper_mark_eV": -2.3}, "Np 5f": {"electrons_per_atom": 3.5, "centre_eV": -1.57, "lower_mark_eV": -2.0, "upper_mark_eV": -0.4}, "O 2p": {"electrons_per_atom": 4.8, "centre_eV": -1.37, "lower_mark_eV": -2.6, "upper_mark_eV": -0.2}}, "shares_within_0.3_eV_of_the_valence_band_top_percent": {"O 2p": 85, "Np 5f": 6, "the rest": 9}, "shares_within_0.3_eV_of_the_conduction_band_bottom_percent": {"Np 5f": 100}, "shares_of_the_highest_filled_state_percent": {"O 2p": 83, "Np 5f": 8, "the rest": 10}, "shares_of_the_lowest_empty_state_percent": {"Np 5f": 100}}, "structure": {"cell": {"a": 6.505, "b": 11.114, "c": 6.352, "beta": 110.52}, "sites": [["K", "2a", 0, 0, 0], ["K", "4g", 0, 0.3294, 0], ["K", "4h", 0, 0.1659, 0.5], ["Np", "2d", 0, 0.5, 0.5], ["O", "4i", 0.3132, 0, 0.6952], ["O", "8j", 0.1953, 0.3707, 0.7014]], "relaxed_in": "r²SCAN", "starting_structure": "a calculated one from the Alexandria database"}, "ground_state": {"method": "r²SCAN", "program": "our DFT code", "energy_above_hull_meV_per_atom": 0, "magnetic_order": "none"}, "notes_on_the_results": {"notes": ["The highest energy at which K 3p holds most of the states is −11.62 eV, and the next band begins 8.80 eV above that."]}, "run_times": {"this_property": ["Our DFT code, r²SCAN single point with density of states (12 atoms, 5×5×5 k-mesh, 1,210-point k-mesh for the density of states): 52 s on 16 vCPUs (Intel Xeon)."]}}